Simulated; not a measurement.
{"material": "amorphous SiO₂/largely crystalline HfO₂ with an oxide layer of 75% Gd and 25% Mg", "family": "dipole layers between amorphous silica and largely crystalline hafnia", "design": {"dopant": "Gd", "codopant": "Mg", "share": 25}, "added_cations_1e14_per_cm2": {"Gd": 5.44, "Mg": 1.81}, "method": "Learned potentials made this structure. NEP89 quenched the two films, and PET-MAD relaxed them, and then, with every mass set to 25 u, melted the middle of the stack at 5000 K, held it at 3200 K for 4.5 ps, cooled it to 1400 K in 9 ps and then to 100 K, and relaxed it. r²SCAN in VASP at 420 eV (PAW, Γ point, dipole correction) then relaxed it for up to 12 steps, towards 0.12 eV/Å. Atoms tagged 0 stayed where the potentials put them, and those tagged 2 moved as one body. A threshold shift is the vacuum step of a blank, which is the same stack with a layer of HfO₂, less this stack's. The learned potential is poor for open 4f shells, so it melted Y in place of Gd, and only the DFT relaxation tells the two apart. There Gd is trivalent, with its 4f electrons held in the core, so their levels are left out of the gap. Our DFT code has no PAW file of Eu, Gd or Yb with 4f in the core, so VASP calculated these cells. The undoped ones are our DFT code's.", "check_against_measurements": "This method missed its check: for six elements, differences between mean shifts were 0.32 V off, where 0.25 was allowed and predicting no change gives 0.44. That supports a large change's direction, and not its size. The other quantities are unchecked. Measured with Gd alone, in other stacks: about −0.35 V from a cap of unknown dose, though +0.11 V without the gate's silicon overlayer (Caraveo-Frescas et al., Applied Physics Letters, 2012).", "limits": "There is no silicon channel, gate metal or fixed charge, and the layer was put at the interface by hand. The potentials have no explicit long-range electrostatics. PET-MAD's energies favour large dipoles more than r²SCAN's do, so it probably exaggerates differences between layers. The slab's free faces can set its gap. The melt's height is fixed by an assumed volume for each oxide, which the added thickness mostly repeats.", "note": "This is one small glass. Its step scatters from glass to glass by 0.6 to 1.2 V, depending on the layer, so only the mean of many is a prediction. A state's shares are of its weight inside VASP's PAW spheres, and another division would give other shares.", "zero_of_the_shifts": "The blank only adds HfO₂ to HfO₂, which should shift nothing, yet its vacuum step lies 0.26 ± 0.05 V from that of the stack with no layer, for an unknown cause. So the zero of these shifts is unsure by about that much, and those from the blank were mostly more negative than the measured ones.", "threshold_shift_of_all_cells_V": {"mean": -0.456, "standard_error": 0.075, "cells": 126, "mean_from_the_stack_with_no_layer": -0.186}, "r2SCAN": {"vacuum_step_hafnia_less_silica_eV": -1.11, "slab_gap_eV": 3.667, "highest_filled_state_shares": {"Si": 0.0, "O": 0.85, "Hf": 0.01, "Gd": 0.14, "Mg": 0.0}, "lowest_empty_state_shares": {"Si": 0.0, "O": 0.14, "Hf": 0.85, "Gd": 0.01, "Mg": 0.0}, "threshold_shift_V": -0.433, "largest_force_left_eV_per_angstrom": 0.247, "dopants": {"Gd": {"effective_coordination_number": 4.8, "oxygen_bond_angstrom": 2.251, "share_of_its_oxygens_on_Si": 0.32, "share_of_its_oxygens_on_Hf": 0.64}, "Mg": {"effective_coordination_number": 4.25, "oxygen_bond_angstrom": 2.024, "share_of_its_oxygens_on_Si": 0.11, "share_of_its_oxygens_on_Hf": 0.89}}, "Si_O_Si_bridges": 44, "oxygens_on_one_Si": 8, "O_O_bonds": 0}, "structure_from_the_learned_potentials": {"cell_angstrom": [10.5, 10.5, 29.0], "elements": "Si O Si Si Si O O O O Si O O Si O O O O O Si O O Si O O Si Si O Si O Si O O O O Si O O Si O Si O O O Si Si O Si Si Si O Si O O O Si O O O O O O O O Si O O O O O Si O O Hf O Hf O O O O O O Hf O O O Hf Hf O Hf O O Hf Hf Hf O O Hf O Hf O O Hf Hf Hf O Hf O O O Hf O O Hf Hf Hf O O O O O O Hf O O Hf O O O O O O O O O O Hf O O Hf Hf O O O O O Gd O Gd Gd O Mg O Gd O O O Gd Mg O O O O Gd", "tags": "0000100111000100000111001101100111011011100001101100001110011011110010002212121222122121222221112111211221222211221221211221112222211111121111111111111111111111111", "positions_angstrom": [[8.664, 9.329, 6.264], [10.185, 8.838, 6.203], [7.684, 6.596, 6.117], [7.259, 2.282, 8.542], [7.93, 8.721, 11.642], [2.057, 10.131, 6.185], [5.978, 1.662, 7.749], [2.548, 5.525, 11.222], [5.878, 1.818, 16.798], [2.752, 2.352, 9.151], [9.453, 3.037, 5.27], [3.985, 9.291, 7.66], [4.941, 5.082, 6.29], [10.245, 10.323, 9.626], [10.035, 4.465, 7.519], [1.264, 8.725, 8.248], [8.048, 9.364, 7.784], [1.68, 3.224, 8.316], [7.469, 8.053, 8.583], [3.652, 10.013, 12.79], [3.528, 7.298, 9.387], [5.054, 0.448, 16.672], [6.226, 5.941, 5.774], [8.746, 0.332, 5.653], [5.21, 4.381, 9.243], [3.774, 6.446, 10.753], [8.416, 2.32, 7.427], [9.165, 0.702, 10.487], [4.094, 3.215, 9.425], [5.539, 1.998, 6.203], [4.389, 0.881, 5.933], [0.106, 5.93, 12.342], [0.349, 7.949, 10.745], [7.926, 1.388, 9.708], [3.386, 0.126, 6.974], [2.146, 1.965, 10.621], [0.409, 4.837, 9.956], [2.026, 5.938, 6.137], [8.494, 10.251, 11.588], [3.532, 9.279, 11.382], [6.688, 3.681, 9.188], [6.88, 1.986, 5.28], [7.811, 8.13, 5.515], [4.512, 8.522, 8.961], [0.859, 4.606, 8.433], [10.05, 1.858, 11.202], [1.034, 2.093, 11.796], [1.22, 8.806, 6.627], [1.035, 5.025, 11.422], [5.033, 5.447, 10.483], [9.922, 4.499, 5.89], [8.8, 5.603, 5.494], [1.813, 5.718, 7.738], [5.887, 7.891, 8.442], [0.034, 7.555, 12.314], [1.07, 3.665, 12.329], [6.523, 8.637, 12.323], [4.932, 5.23, 7.893], [3.539, 5.602, 5.671], [2.145, 9.645, 10.628], [1.238, 1.388, 13.222], [0.9, 5.006, 5.374], [4.661, 9.534, 10.225], [0.863, 9.146, 9.764], [7.942, 8.108, 10.117], [9.003, 7.948, 12.594], [4.967, 3.49, 5.979], [1.839, 7.519, 5.884], [1.028, 8.006, 13.497], [8.409, 1.913, 5.856], [7.998, 6.759, 7.731], [3.024, 1.074, 8.218], [6.156, 5.222, 22.204], [7.268, 3.472, 21.914], [4.641, 0.018, 19.604], [9.989, 10.47, 21.716], [2.977, 3.655, 17.778], [7.598, 1.723, 23.728], [8.011, 3.395, 18.195], [4.789, 1.72, 23.68], [9.988, 3.465, 21.712], [3.492, 10.469, 23.303], [1.617, 9.203, 15.816], [2.02, 10.469, 21.911], [7.269, 10.474, 21.914], [1.953, 7.233, 15.216], [0.904, 1.719, 22.193], [5.779, 5.248, 20.17], [0.906, 8.719, 22.196], [2.348, 8.72, 23.726], [2.347, 1.722, 23.719], [8.744, 3.47, 23.301], [0.906, 5.218, 22.194], [9.712, 3.402, 19.554], [8.783, 1.573, 19.737], [9.274, 4.285, 15.189], [6.157, 8.724, 22.202], [6.158, 7.933, 15.655], [9.845, 6.817, 19.621], [0.73, 5.213, 19.978], [4.74, 10.472, 21.72], [4.46, 7.236, 19.664], [1.72, 5.305, 18.039], [8.743, 10.472, 23.303], [7.6, 5.221, 23.73], [1.94, 1.914, 18.104], [10.042, 1.72, 23.672], [4.79, 5.221, 23.679], [2.018, 6.969, 21.912], [6.154, 1.723, 22.203], [5.787, 8.821, 20.156], [3.458, 1.833, 19.562], [3.492, 6.969, 23.304], [3.49, 3.469, 23.303], [10.102, 10.498, 19.632], [9.987, 6.968, 21.712], [4.79, 8.719, 23.676], [0.872, 0.017, 18.051], [2.347, 5.219, 23.725], [8.54, 1.325, 16.386], [6.059, 1.496, 19.804], [8.746, 6.97, 23.304], [7.6, 8.726, 23.73], [1.358, 5.35, 15.651], [4.379, 3.752, 19.373], [5.642, 7.004, 18.11], [4.739, 6.97, 21.719], [10.042, 5.218, 23.669], [4.739, 3.47, 21.721], [2.019, 3.471, 21.908], [10.042, 8.715, 23.672], [8.052, 7.283, 18.917], [0.766, 1.752, 19.99], [3.328, 8.873, 19.394], [5.541, 4.265, 17.85], [7.273, 8.226, 17.277], [3.298, 5.51, 19.455], [7.268, 6.973, 21.92], [7.489, 1.284, 18.175], [7.138, 5.329, 18.661], [4.7, 10.471, 15.185], [8.64, 9.953, 18.265], [3.748, 7.065, 14.619], [5.809, 4.438, 14.873], [8.977, 8.206, 16.171], [5.128, 5.929, 16.094], [2.615, 7.053, 17.247], [0.623, 3.454, 14.872], [9.926, 10.14, 16.348], [0.475, 3.444, 17.963], [9.333, 6.095, 16.11], [10.462, 6.354, 17.764], [2.524, 0.295, 14.599], [3.63, 0.333, 17.517], [1.562, 1.741, 15.993], [6.033, 10.027, 17.692], [5.178, 8.611, 13.89], [2.311, 9.064, 17.735], [7.499, 5.83, 16.726], [8.684, 5.097, 19.981], [0.329, 8.622, 20.031], [3.848, 7.68, 11.836], [7.331, 3.512, 15.895]]}, "structure_after_r2SCAN": {"cell_angstrom": [10.5, 10.5, 29.0], "elements": "Si O Si Si Si O O O O Si O O Si O O O O O Si O O Si O O Si Si O Si O Si O O O O Si O O Si O Si O O O Si Si O Si Si Si O Si O O O Si O O O O O O O O Si O O O O O Si O O Hf O Hf O O O O O O Hf O O O Hf Hf O Hf O O Hf Hf Hf O O Hf O Hf O O Hf Hf Hf O Hf O O O Hf O O Hf Hf Hf O O O O O O Hf O O Hf O O O O O O O O O O Hf O O Hf Hf O O O O O Gd O Gd Gd O Mg O Gd O O O Gd Mg O O O O Gd", "tags": "0000100111000100000111001101100111011011100001101100001110011011110010002212121222122121222221112111211221222211221221211221112222211111121111111111111111111111111", "positions_angstrom": [[8.664, 9.329, 6.264], [10.185, 8.838, 6.203], [7.684, 6.596, 6.117], [7.259, 2.282, 8.542], [7.958, 8.701, 11.612], [2.057, 10.131, 6.185], [5.978, 1.662, 7.749], [2.543, 5.527, 11.202], [5.894, 1.894, 16.733], [2.757, 2.353, 9.146], [9.453, 3.037, 5.27], [3.985, 9.291, 7.66], [4.941, 5.082, 6.29], [10.233, 10.309, 9.62], [10.035, 4.465, 7.519], [1.264, 8.725, 8.248], [8.048, 9.364, 7.784], [1.68, 3.224, 8.316], [7.469, 8.053, 8.583], [3.674, 10.059, 12.749], [3.526, 7.296, 9.372], [5.067, 0.532, 16.593], [6.226, 5.941, 5.774], [8.746, 0.332, 5.653], [5.211, 4.386, 9.25], [3.77, 6.456, 10.747], [8.416, 2.32, 7.427], [9.162, 0.698, 10.479], [4.094, 3.219, 9.425], [5.539, 1.998, 6.203], [4.389, 0.881, 5.933], [0.104, 5.898, 12.332], [0.37, 7.928, 10.74], [7.916, 1.374, 9.702], [3.386, 0.126, 6.974], [2.144, 1.944, 10.599], [0.401, 4.83, 9.952], [2.026, 5.938, 6.137], [8.511, 10.24, 11.591], [3.523, 9.305, 11.362], [6.688, 3.681, 9.185], [6.88, 1.986, 5.28], [7.811, 8.13, 5.515], [4.512, 8.522, 8.961], [0.859, 4.606, 8.433], [10.041, 1.868, 11.177], [1.034, 2.066, 11.774], [1.22, 8.806, 6.627], [1.042, 5.003, 11.412], [5.034, 5.456, 10.486], [9.922, 4.499, 5.89], [8.8, 5.603, 5.494], [1.813, 5.718, 7.738], [5.887, 7.891, 8.442], [0.042, 7.523, 12.304], [1.095, 3.638, 12.306], [6.523, 8.592, 12.217], [4.932, 5.23, 7.893], [3.539, 5.602, 5.671], [2.135, 9.658, 10.613], [1.233, 1.319, 13.171], [0.9, 5.006, 5.374], [4.654, 9.55, 10.205], [0.857, 9.138, 9.761], [8.003, 8.097, 10.089], [9.013, 7.927, 12.577], [4.967, 3.49, 5.979], [1.839, 7.519, 5.884], [1.026, 7.961, 13.492], [8.409, 1.913, 5.856], [7.998, 6.759, 7.731], [3.024, 1.074, 8.218], [6.164, 5.247, 22.065], [7.276, 3.497, 21.774], [4.666, 0.048, 19.502], [9.997, 10.494, 21.577], [2.999, 3.648, 17.721], [7.607, 1.748, 23.588], [8.034, 3.436, 18.104], [4.798, 1.744, 23.54], [9.996, 3.49, 21.573], [3.5, 10.494, 23.163], [1.634, 9.198, 15.767], [2.028, 10.493, 21.771], [7.278, 10.499, 21.775], [1.979, 7.234, 15.206], [0.913, 1.744, 22.054], [5.8, 5.261, 20.055], [0.914, 8.744, 22.056], [2.356, 8.745, 23.586], [2.355, 1.747, 23.58], [8.752, 3.494, 23.161], [0.914, 5.243, 22.055], [9.726, 3.441, 19.432], [8.807, 1.623, 19.62], [9.331, 4.441, 15.113], [6.165, 8.748, 22.063], [6.139, 7.991, 15.658], [9.891, 6.839, 19.483], [0.756, 5.247, 19.847], [4.748, 10.497, 21.58], [4.457, 7.26, 19.549], [1.769, 5.308, 17.935], [8.752, 10.496, 23.163], [7.609, 5.245, 23.591], [1.942, 1.928, 18.028], [10.05, 1.745, 23.533], [4.799, 5.246, 23.539], [2.026, 6.994, 21.773], [6.162, 1.747, 22.064], [5.812, 8.838, 20.025], [3.476, 1.821, 19.458], [3.501, 6.993, 23.165], [3.498, 3.494, 23.164], [10.087, 10.529, 19.512], [9.995, 6.993, 21.573], [4.798, 8.744, 23.536], [0.861, 0.041, 17.959], [2.355, 5.244, 23.585], [8.539, 1.397, 16.291], [6.071, 1.549, 19.721], [8.754, 6.994, 23.164], [7.608, 8.75, 23.59], [1.589, 5.304, 15.641], [4.409, 3.757, 19.272], [5.69, 7.027, 18.053], [4.747, 6.995, 21.58], [10.05, 5.242, 23.53], [4.747, 3.494, 21.581], [2.027, 3.496, 21.768], [10.05, 8.74, 23.532], [8.115, 7.304, 18.776], [0.772, 1.774, 19.87], [3.366, 8.931, 19.286], [5.559, 4.287, 17.764], [7.234, 8.331, 17.269], [3.336, 5.53, 19.339], [7.276, 6.998, 21.78], [7.502, 1.372, 18.08], [7.156, 5.36, 18.559], [4.808, 10.527, 15.096], [8.609, 10.02, 18.164], [3.735, 7.118, 14.55], [5.758, 4.477, 14.742], [8.903, 8.273, 16.109], [5.078, 5.943, 16.036], [2.682, 7.091, 17.205], [0.662, 3.512, 14.838], [9.92, 10.207, 16.199], [0.496, 3.479, 17.854], [9.255, 6.236, 16.037], [10.53, 6.411, 17.614], [2.587, 0.327, 14.607], [3.6, 0.405, 17.35], [1.505, 1.743, 15.953], [6.004, 10.109, 17.642], [5.216, 8.635, 13.838], [2.286, 9.087, 17.68], [7.464, 5.806, 16.618], [8.726, 5.144, 19.842], [0.332, 8.654, 19.894], [3.822, 7.702, 11.812], [7.356, 3.591, 15.74]]}, "run_times": ["melt and quench of 2 cells with the learned potential PET-MAD, 64 runs (163 atoms): 2,871 to 4,697 s each on 4 vCPUs (AMD EPYC).", "r²SCAN relaxation in VASP, 126 runs (163 atoms): 988 to 4,144 s each on 16 vCPUs (AMD EPYC, Intel Xeon).", "HSE06 single point in VASP, 4 runs (163 atoms): 1,244 to 1,640 s each on 16 vCPUs (AMD EPYC, Intel Xeon)."]}